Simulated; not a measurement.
{"formula": "MoS2", "space_group": "R3m", "property": "Seebeck coefficient against doping and temperature", "of": {"carriers": "electrons"}, "method": {"name": "Boltzmann equation at a constant relaxation time, on r²SCAN's bands with spin–orbit coupling and without rVV10", "program": "The DFT code and BoltzTraP2 26.3.1", "known_error": "In our only tests with gaps over 1 eV in r²SCAN, on three oxides and TiCoSb, whose gaps reach 2.2 eV, it fell short of all 14 measured coefficients, typically by a third."}, "notes": ["BoltzTraP2 interpolated the bands from 433 k-points that symmetry leaves distinct, and misses further points near the edges by about 1 meV.", "Each mass is that of one parabolic band with as many electrons and the same conductivity or Seebeck coefficient. Those are of the electrons alone, and count the undoped crystal's own among them.", "The values without an axis are for grains of all orientations side by side.", "While one sign of carrier conducts, the coefficient depends on how the relaxation time changes with energy, and not on its length. The second set of values has scattering in proportion to the density of states, which in doped crystals missed measurements by more, nearly always falling short, and sometimes had the wrong sign.", "Doping only moves the Fermi level in the static crystal's bands, which is crude at 10²¹ per cm³. Phonon drag and polarons are left out, and whether the crystal can be so doped or so heated isn't calculated."], "caution": "Some of these results are doubtful; see the notes after them.", "structure": {"cell": {"a": 3.175, "c": 18.585}, "sites": [["Mo", "3a", 0, 0, 0], ["S", "3a", 0, 0, 0.2497], ["S", "3a", 0, 0, 0.417]], "relaxed_in": "r²SCAN+rVV10", "starting_structure": "a measured one from the Crystallography Open Database"}, "values": {"net_doping_per_cm3": [1e+18, 1e+19, 1e+20, 1e+21], "seebeck_coefficient_microvolt_per_K": {"300 K": [-648, -450, -255, -89], "600 K": [-731, -533, -336, -151], "900 K": [-571, -577, -383, -192]}, "seebeck_coefficient_with_scattering_by_density_of_states_microvolt_per_K": {"300 K": [-600, -403, -214, -58], "600 K": [-682, -486, -289, -106], "900 K": [122, -504, -333, -142]}, "seebeck_coefficient_by_axis_microvolt_per_K": {"a": {"300 K": [-646, -448, -252, -83], "600 K": [-724, -526, -328, -142], "900 K": [-581, -569, -374, -182]}, "c": {"300 K": [-666, -469, -278, -113], "600 K": [-767, -569, -372, -184], "900 K": [-535, -612, -419, -224]}}, "conductivity_over_relaxation_time_1e18_per_ohm_m_s": {"300 K": [0.039, 0.39, 3.9, 36], "600 K": [0.035, 0.35, 3.5, 32], "900 K": [0.041, 0.31, 3.1, 29]}, "conductivity_over_relaxation_time_by_axis_1e18_per_ohm_m_s": {"a": {"300 K": [0.051, 0.51, 5.0, 44], "600 K": [0.044, 0.44, 4.3, 39], "900 K": [0.048, 0.37, 3.7, 33]}, "c": {"300 K": [0.016, 0.16, 1.6, 19], "600 K": [0.018, 0.18, 1.8, 19], "900 K": [0.026, 0.19, 1.9, 19]}}, "undoped_seebeck_coefficient_microvolt_per_K": {"600 K": -70, "900 K": -33}, "undoped_seebeck_coefficient_with_scattering_by_density_of_states_microvolt_per_K": {"600 K": 729, "900 K": 509}, "undoped_seebeck_coefficient_by_axis_microvolt_per_K": {"a": {"600 K": -145, "900 K": -70}, "c": {"600 K": 186, "900 K": 81}}, "undoped_conductivity_over_relaxation_time_1e18_per_ohm_m_s": {"600 K": 0.00058, "900 K": 0.027}, "undoped_conductivity_over_relaxation_time_by_axis_1e18_per_ohm_m_s": {"a": {"600 K": 0.00068, "900 K": 0.031}, "c": {"600 K": 0.0004, "900 K": 0.02}}, "undoped_carriers_of_each_sign_per_cm3": {"600 K": 8100000000000000.0, "900 K": 4.1e+17}, "fermi_level_above_the_conduction_band_bottom_eV": {"300 K": [-0.13, -0.07, 0.0, 0.1], "600 K": [-0.32, -0.2, -0.07, 0.08], "900 K": [-0.51, -0.35, -0.17, 0.04]}, "conductivity_mass_in_electron_masses": {"300 K": [0.72, 0.72, 0.72, 0.79], "600 K": [0.8, 0.8, 0.81, 0.87], "900 K": [0.91, 0.91, 0.92, 0.98]}, "seebeck_mass_in_electron_masses": {"300 K": [3.3, 3.3, 3.3, 3.1], "600 K": [3.2, 3.2, 3.1, 3.1], "900 K": [3.0, 3.0, 3.0, 3.0]}, "highest_power_factor_over_relaxation_time_1e10_W_per_m_K2_s": {"300 K": 32, "600 K": 74, "900 K": 110}, "doping_at_that_power_factor_per_cm3": {"300 K": 4e+20, "600 K": 9e+20, "900 K": 1e+21}, "seebeck_coefficient_at_that_power_factor_microvolt_per_K": {"300 K": -150, "600 K": -156, "900 K": -192}, "gap_of_these_bands_eV": 1.01}, "ground_state": {"method": "r²SCAN+rVV10", "program": "dft", "energy_above_hull_meV_per_atom": 0, "magnetic_order": "none"}, "notes_on_the_results": {"notes": ["The undoped crystal's own electrons and holes change the coefficient by 10 μV/K or more up to 10¹⁸ per cm³ at 900 K, and the second set's often at heavier doping and lower temperature too. Those values hang on the gap, and on giving electrons and holes the same relaxation time. r²SCAN usually makes a gap too narrow. HSE06 gives these bands a gap of 1.41 eV.", "The bands have a gap of 1.01 eV, against a gap of 1.03 eV without spin–orbit coupling.", "Within 0.3 eV of their bottom, the conduction bands have minima at a point near k = (0.18, 0.18, 0) (6 valleys, with one spin), at a point near k = (0.33, 0.33, 0.5) (2 valleys, with one spin, 0.01 eV higher), at a point near k = (0.33, 0.33, 0.32) (2 valleys, with one spin, 0.02 eV higher) and at a point near k = (0.18, 0.17, 0.01) (6 valleys, with one spin, 0.05 eV higher). Here k is in the reciprocal axes of the conventional cell. Valleys with a barrier of under 15 meV between them count as one. Where the coupling parts the spins, a valley that is named for a point may lie beside it.", "The undoped values hang on the gap, and the coefficient above all on the assumption that electrons and holes have the same relaxation time. At 600 and 900 K the two sets disagree even in its sign, so the bands alone don't settle it. At 600 K they hold only for a perfect crystal, since a real one's defects can outnumber so few carriers. At 600 K the coefficient can be tens of μV/K off, since the sums count no state over 18 kT from the Fermi level. At 300 K the gap is too wide for the sums to give them.", "The highest power factor is sought among the dopings of 10¹⁷ to 10²¹ per cm³ that give the coefficient the carriers' own sign, and leave the Fermi level within 0.5 eV of the gap. At 900 K it is still rising at one of those limits.", "The remaining notes are on the crystal's structure and ground state.", "At its size, the gap in r²SCAN+rVV10 is typically 20 to 40% too narrow, by our tests, and can be under half the real one."]}, "run_times": {"this_property": ["r²SCAN single point, 2 runs (3 atoms): 2 s (196 k-points) and 5 s (722 k-points) on 4 vCPUs (Intel Xeon).", "r²SCAN single point with band energies, 2 runs (3 atoms, 196 k-points): 3 s (bands at 38 k-points) and 8 s (bands at 151 k-points) on 4 vCPUs.", "r²SCAN+SOC single point with band energies, 3 runs (3 atoms, 196 k-points): from 9 s (bands at 80 k-points) to 39 s (bands at 218 k-points) on 4 vCPUs (AMD EPYC), summing to 61 s.", "BoltzTraP2, band interpolation and Boltzmann transport (3 atoms, 10 bands, 433 irreducible k-points): 11 s on 4 vCPUs (AMD EPYC).", "BoltzTraP2, band interpolation and search for valleys (3 atoms, 10 bands, 433 irreducible k-points): 6 s on 4 vCPUs (AMD EPYC).", "Together these used 6.4 vCPU-minutes."]}}